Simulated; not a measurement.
{"formula": "Zr3Rh4", "space_group": "R-3", "property": "Raman spectrum", "method": {"name": "harmonic modes at Γ, from force constants by perturbation theory in r²SCAN", "program": "The DFT code, with our own scripts for the modes and their symmetries", "known_error": "In our tests on 8 metals, half of 23 measured Raman lines were met within 2.1%, but three were 13 to 15% off."}, "notes": ["The lines' areas aren't calculated.", "The k-points can move a metal's low modes far: in our tests a denser mesh raised one by half in one metal, and made a large imaginary one real in another."], "caution": "Some of these results are doubtful; see the notes after them.", "values": {"lines_allowed_by_symmetry": 12, "strongest_line_cm-1": null, "strongest_line_percent_of_area": null, "strongest_line_efficiency_1e-9_per_cm_per_sr": null, "total_efficiency_1e-9_per_cm_per_sr": null, "lines": [{"frequency_cm-1": 65, "symmetry": "Ag", "kinetic_energy_and_motion": "Rh 74%, Zr 26%"}, {"frequency_cm-1": 89, "symmetry": "Eg", "kinetic_energy_and_motion": "Rh 78%, Zr 22%"}, {"frequency_cm-1": 102, "symmetry": "Eg", "kinetic_energy_and_motion": "Rh 51%, Zr 49%"}, {"frequency_cm-1": 110, "symmetry": "Ag", "kinetic_energy_and_motion": "Rh 65%, Zr 35%"}, {"frequency_cm-1": 134, "symmetry": "Ag", "kinetic_energy_and_motion": "Rh 63%, Zr 37%"}, {"frequency_cm-1": 135, "symmetry": "Eg", "kinetic_energy_and_motion": "Zr 56%, Rh 44%"}, {"frequency_cm-1": 168, "symmetry": "Ag", "kinetic_energy_and_motion": "Rh 51%, Zr 49%"}, {"frequency_cm-1": 170, "symmetry": "Eg", "kinetic_energy_and_motion": "Rh 74%, Zr 26%"}, {"frequency_cm-1": 180, "symmetry": "Eg", "kinetic_energy_and_motion": "Zr 57%, Rh 43%"}, {"frequency_cm-1": 202, "symmetry": "Ag", "kinetic_energy_and_motion": "Zr 68%, Rh 32%"}, {"frequency_cm-1": 213, "symmetry": "Eg", "kinetic_energy_and_motion": "Zr 89%"}, {"frequency_cm-1": 216, "symmetry": "Ag", "kinetic_energy_and_motion": "Zr 86%"}], "optical_modes_by_where_symmetry_allows_them": {"Raman": "6Ag + 6Eg", "infrared": "7Au + 7Eu"}}, "structure": {"cell": {"a": 12.176, "c": 5.569}, "sites": [["Zr", "18f", 0.038, 0.2153, 0.2273], ["Rh", "3a", 0, 0, 0], ["Rh", "3b", 0, 0, 0.5], ["Rh", "18f", 0.0432, 0.2522, 0.716]], "relaxed_in": "r²SCAN", "starting_structure": "a calculated one from the Materials Cloud three-dimensional crystals database, as copied in the data set Massive Atomic Diversity"}, "ground_state": {"method": "r²SCAN", "program": "dft", "energy_above_hull_meV_per_atom": 0, "magnetic_order": "none"}, "notes_on_the_results": {"notes": ["In r²SCAN the crystal has no gap, so any laser would be in resonance.", "A separate calculation of its harmonic spectrum, by frozen waves, found no imaginary mode at its own wavevectors."]}, "run_times": {"this_property": ["r²SCAN DFPT Γ-point phonons with their ground state (14 atoms, 490 k-points): 1.7 h on 16 vCPUs (Intel Xeon)."]}}